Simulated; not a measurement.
{"formula": "Pb2(BO3)Br", "space_group": "P321", "property": "orbital make-up of the electronic states", "method": {"name": "r²SCAN, with Löwdin's projections of the states", "program": "our DFT code", "known_error": "In our tests on 61 crystals, our DFT code and VASP agreed within 0.05 eV on a centre and 1 point on a share nine times in ten, but another choice of orbitals often changes a share by 10 to 60% of itself, and typically moves a centre by 0.1 eV, or by 0.3 for an early metal's d and 0.7 for a metal's p."}, "notes": ["Our DFT code projects the states on free atoms' orbitals, made orthogonal by Löwdin's method, and our own script averages over energy, so counts and shares are approximate.", "A shell's centre is the mean energy of the middle 80% of its filled states, over all its element's atoms, and its marks are the means around their 10% and 90% points. Its count includes its share of the bonds, so a formally empty shell has one too.", "What a shell has below the lowest energy that is counted, as in the 2s bands of N, O and F, is left out, so its count can be short.", "Energies are from the valence-band top, and states are counted down to −12 eV, or −17 for Pb 6s. A shell may have gaps between its marks, so its centre is a mean and needn't be a level. Weight in a distant band can pull a mark far out, and the centre too.", "The shares of the highest filled and the lowest empty state are means over any states that are degenerate with them. Those within 0.3 eV can differ, since a flatter band nearby can outweigh that state.", "The rest of the states lies in shells that aren't named, such as most elements' outer s, or in no orbital, as between the atoms.", "These states are calculated without spin–orbit coupling, which would split Br 4p and Pb 6p.", "The remaining notes are on the crystal's structure and ground state.", "The gap in r²SCAN is typically 20 to 30% too narrow, by our tests.", "With spin–orbit coupling a gap in r²SCAN is usually too narrow, so it needn't be nearer the real one than the gap without."], "values": {"filled_shells": {"Pb 6s": {"electrons_per_atom": 1.8, "centre_eV": -5.59, "lower_mark_eV": -7.7, "upper_mark_eV": -0.6}, "Pb 6p": {"electrons_per_atom": 1.0, "centre_eV": -2.72, "lower_mark_eV": -5.2, "upper_mark_eV": -0.9}, "B 2p": {"electrons_per_atom": 1.0, "centre_eV": -4.67, "lower_mark_eV": -6.8, "upper_mark_eV": -2.7}, "O 2p": {"electrons_per_atom": 4.9, "centre_eV": -3.18, "lower_mark_eV": -6.7, "upper_mark_eV": -1.0}, "Br 4p": {"electrons_per_atom": 5.5, "centre_eV": -1.12, "lower_mark_eV": -2.4, "upper_mark_eV": -0.3}}, "shares_within_0.3_eV_of_the_valence_band_top_percent": {"Br 4p": 47, "O 2p": 29, "Pb 6s": 18, "Pb 6p": 4, "the rest": 1}, "shares_within_0.3_eV_of_the_conduction_band_bottom_percent": {"Pb 6p": 78, "O 2p": 6, "Pb 6s": 1, "Br 4p": 1, "the rest": 14}, "shares_of_the_highest_filled_state_percent": {"Br 4p": 44, "O 2p": 31, "Pb 6s": 20, "Pb 6p": 2, "B 2p": 1, "the rest": 1}, "shares_of_the_lowest_empty_state_percent": {"Pb 6p": 77, "O 2p": 8, "Pb 6s": 2, "the rest": 14}}, "structure": {"cell": {"a": 4.99, "c": 6.79}, "sites": [["Pb", "2d", "1/3", "2/3", 0.21], ["B", "1a", 0, 0, 0], ["O", "3e", 0.7238, 0, 0], ["Br", "1b", 0, 0, 0.5]], "relaxed_in": "r²SCAN", "starting_structure": "a calculated one from the Open Quantum Materials Database"}, "ground_state": {"method": "r²SCAN", "program": "our DFT code", "energy_above_hull_meV_per_atom": 0, "magnetic_order": "none"}, "run_times": {"this_property": ["Our DFT code, r²SCAN single point with density of states (7 atoms, 144 k-points, 1,352-point k-mesh for the density of states): 10 s on 16 vCPUs (AMD EPYC)."]}}